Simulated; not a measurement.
{"formula": "Ba3Y2O5F2", "space_group": "I4/mmm", "property": "electronic permittivity and Born charges", "method": {"name": "HSE06 perturbation theory, with the ions held, on the structure from r²SCAN", "program": "dft", "known_error": "In our tests of HSE06 on 19 crystals without moments, the electronic permittivity was typically 2% from the measured one, and at worst 35% too low."}, "notes": ["The indices and the reflectance, at normal incidence, hold well below the gap and above the vibrations, and the polarisability is by Clausius and Mossotti's relation. A single permittivity is a mean over directions, and the single index and the reflectance follow from the mean electronic permittivity. The principal indices are listed lowest first, and the birefringence is their spread.", "Tensors have x along a and y in the plane of a and b, and a Born tensor is that of the atom at its site's listed position, with a row for each direction of the field. An element's sites are numbered in the structure's order.", "The remaining notes are on the crystal's structure and ground state.", "The gap in r²SCAN is typically 20 to 30% too narrow, by our tests."], "caution": "Some of these results are doubtful; see the notes after them.", "structure": {"cell": {"a": 4.399, "c": 22.491}, "sites": [["Ba", "2a", 0, 0, 0], ["Ba", "4e", 0, 0, 0.1765], ["Y", "4e", 0, 0, 0.4043], ["O", "2b", 0, 0, 0.5], ["O", "8g", 0, 0.5, 0.1075], ["F", "4e", 0, 0, 0.2947]], "relaxed_in": "r²SCAN", "starting_structure": "a calculated one, made by putting other elements into a structure from the Materials Project or the Crystallography Open Database and relaxing it with the learned potential PET-OMat"}, "values": {"electronic_permittivity": 3.25, "refractive_index": 1.8, "principal_refractive_indices": [1.76, 1.825, 1.825], "birefringence": 0.066, "reflectance_below_the_gap": 0.082, "electronic_polarisability_Å3_per_formula_unit": 22.3, "electronic_permittivity_tensor": [[3.33, 0, 0], [0, 3.33, 0], [0, 0, 3.1]], "born_charges_e": [{"site": "Ba1", "mean": 2.58, "tensor": [[2.72, 0, 0], [0, 2.72, 0], [0, 0, 2.32]]}, {"site": "Ba2", "mean": 2.63, "tensor": [[2.51, 0, 0], [0, 2.51, 0], [0, 0, 2.85]]}, {"site": "Y", "mean": 3.56, "tensor": [[3.87, 0, 0], [0, 3.87, 0], [0, 0, 2.92]]}, {"site": "O1", "mean": -2.25, "tensor": [[-1.9, 0, 0], [0, -1.9, 0], [0, 0, -2.97]]}, {"site": "O2", "mean": -2.45, "tensor": [[-3.3, 0, 0], [0, -2.38, 0], [0, 0, -1.67]]}, {"site": "F", "mean": -1.46, "tensor": [[-1.13, 0, 0], [0, -1.13, 0], [0, 0, -2.11]]}]}, "ground_state": {"method": "r²SCAN", "program": "dft", "energy_above_hull_meV_per_atom": 21, "magnetic_order": "none"}, "notes_on_the_results": {"notes": ["The structure's stability wasn't tested in HSE06. In r²SCAN a vibration at Γ is imaginary, at 51i cm⁻¹."]}, "run_times": {"this_property": ["HSE06 single point (12 atoms, 25 k-points): 16 s on 16 vCPUs (Intel Xeon).", "HSE06 DFPT permittivity and Born charges with their ground state (12 atoms, 25 k-points, further k-points of its own for the field's response): 60 s on 16 vCPUs (Intel Xeon).", "Together these used 20 vCPU-minutes."]}}